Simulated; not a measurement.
{"fragment": "CH3CH2CH3", "formula": "C3H8", "face": "Ni₂Al₃(10-11)", "about": "Part of a network of reactions for the thermal atomic layer deposition of Ni2Al3 on itself. The slab was cut from the crystal at rev-vdW-DF2's lattice (a = 4.023, c = 4.895 Å), and is 8.5 Å thick, with its lowest 56% of atoms held and Al outermost. In rev-vdW-DF2 it had the lowest surface energy of 27 endings of 9 low-index faces that aren't polar, each in its smallest cell, at chemical potentials midway between those of the film's equilibria with its two neighbouring solids. In rev-vdW-DF2's tests of this slab with Cl, CO and an adatom, a finer k-mesh than the energies' moved an energy of adsorption by up to 0.01 eV (0.9%), a wider cell (where the site was the same) by 0.01 eV (0.9%), and more held layers by 0.04 eV (2.9%), where the percentages are of those energies' mean size.", "method": "Plane-wave PAW DFT. rev-vdW-DF2 made the structures and vibrations, from starts that learned potentials proposed, and r²SCAN+rVV10, optB88-vdW and RPBE are single points on those structures. optB88-vdW is close kin to rev-vdW-DF2, so their agreement shows little, and RPBE has no dispersion, so it binds large fragments too weakly. A star marks what is adsorbed. Each fragment is alone in its cell on a clean face, where a film that grows is crowded and rough. Energies are electronic, with no zero-point energy unless they say so. The slab is Al60Ni30, with its lowest 50 atoms held, in a cell of 1.21 nm² by 27.5 Å, with a dipole correction. Its k-mesh is 2×2 shifted for structures and 3×3 for energies, which are extrapolated from a Gaussian smearing of 0.2 eV. Each energy had a search for lower electronic states. rev-vdW-DF2's also tested for a magnet, and the other methods have spin only where it found one. Free molecules and solids were relaxed in rev-vdW-DF2 too, in cells and meshes of their own, and each method has one cutoff for them and the slab. Atoms count as bonded within 1.22 times the sum of their covalent radii plus 0.1 Å, and hollows of different stacking aren't told apart. Wavenumbers are with the slab held still, so by the reduced mass the stretch of a bond to one of its atoms is too low, by up to about half where that atom is much the lighter.", "search": "The learned potential PET-MAD relaxed 112 starts, which were made by docking it at random sites. It then tried 64 changes to the lowest. Another learned potential relaxed 144 more starts. DFT relaxed 5 of the proposed structures.", "known_errors": ["Against 9 binding energies of H, O and small molecules on Ru, Rh and Ir, derived from measurements, the mean absolute error was 0.33 eV (29% of the mean size) in rev-vdW-DF2, 0.49 (43%) in r²SCAN+rVV10, 0.33 (29%) in optB88-vdW and 0.29 (25%) in RPBE. In rev-vdW-DF2, all of them were too strong. RPBE's error is mostly that of NH₃ and two alkanes, which it binds too weakly or not at all. In rev-vdW-DF2, 7 differences between them of over 0.2 eV (0.61 on average) were 25% off, and 100% had the right sign. So rev-vdW-DF2 missed our pass mark (0.2 eV and 25%, with differences under 50% off and 85% right in sign). Trends between faces are barely tested. No measured case had a halogen, a precursor or a large ligand, or was on Mo or a compound.", "A random 75 early fragments were searched again, about three times as hard and from another seed. In rev-vdW-DF2 that found a state over 0.1 eV lower (3% of a mean formation energy) in 6 of them, by at most 0.8 eV. The larger ones among them had had about 50 to 65 starts on PET-MAD, where later ones have 112."], "adsorption_energy_eV": {"reaction": "CH3CH2CH3(g) → CH3CH2CH3*", "rev-vdW-DF2": -0.3, "r²SCAN+rVV10": -0.3, "optB88-vdW": -0.37, "RPBE": 0.13, "range": "0.50 eV, 182% of their mean size (0.07 eV without RPBE)", "signs": "differ, but only by RPBE's"}, "formation_energy_eV": {"reaction": "3 CH4(g) → CH3CH2CH3* + 2 H2(g)", "rev-vdW-DF2": 1.03, "r²SCAN+rVV10": 1.21, "optB88-vdW": 0.97, "RPBE": 1.73, "range": "0.76 eV, 62% of their mean size (0.24 eV without RPBE)", "signs": "agree"}, "desorption": {"about": "Whole, by detailed balance with an ideal gas, assuming that every collision sticks with no barrier, on 15 sites a nm². It may react sooner. The adsorbate's atoms vibrate harmonically on a rigid slab, with imaginary modes and those under 50 cm⁻¹ raised to that, which understates the entropy of what is loosely bound.", "°C": [200, 300, 400], "rev-vdW-DF2_zero_point_change_on_adsorbing_eV": -0.01, "free_energy_of_adsorption_at_10_Pa_eV": {"rev-vdW-DF2": [0.73, 0.94, 1.14], "r²SCAN+rVV10": [0.74, 0.94, 1.14], "optB88-vdW": [0.67, 0.88, 1.08]}, "log10_rate_constant_per_s": {"rev-vdW-DF2": [11.9, 12.3, 12.6], "r²SCAN+rVV10": [11.9, 12.3, 12.6], "optB88-vdW": [11.2, 11.8, 12.1], "range": [0.7, 0.5, 0.5]}, "unbound_at_this_structure_or_too_weakly_bound_for_a_rate_in": ["RPBE"]}, "in_rev-vdW-DF2": {"bonded": "no bond to the slab", "bonds_to_the_slab_Å": "none, and the nearest contact is 2.38 Å", "own_bonds_Å": {"C1–C5": 1.52, "C5–C8": 1.52}, "bader_charge_e": -0.08, "bader_charges_e": {"C1": 0.02, "C5": 0.07, "C8": 0.02}, "work_function_eV": {"clean": 3.87, "with_it": 3.66}, "largest_move_of_a_slab_atom_Å": 0.03, "wavenumbers_cm-1": "8i 35 47 61 68 75 224 272 361 705 861 871 901 1043 1141 1160 1238 1309 1349 1367 1392 1428 1438 1447 1450 2766 2910 2923 2946 2975 2989 2995 2996", "structure_Å": "C1 0.00 0.00 3.56; H2 -0.06 0.25 4.63; H3 0.29 0.92 3.02; H4 -1.01 -0.28 3.22; C5 1.01 -1.12 3.32; H6 1.01 -1.37 2.24; H7 0.69 -2.04 3.83; C8 2.43 -0.75 3.74; H9 3.14 -1.56 3.52; H10 2.48 -0.53 4.82; H11 2.78 0.15 3.20"}, "run_times": ["a search for a fragment's poses with the learned potential PET-MAD (101 atoms): 549 s on 16 vCPUs (AMD EPYC).", "relaxations with a learned potential, and not DFT (101 atoms): 24 s on one shared H100.", "rev-vdW-DF2 relaxation of a slab, 6 runs (90 to 101 atoms): 31 to 584 s each on 16 vCPUs (AMD EPYC, Intel Xeon).", "rev-vdW-DF2 single point on a slab, with a search for lower electronic states, 3 runs (90 to 101 atoms): 22 to 587 s each on 16 vCPUs (AMD EPYC, Intel Xeon).", "r²SCAN+rVV10 single point on a slab, with a search for lower electronic states, 2 runs (90 to 101 atoms): 209 to 290 s each on 16 vCPUs (AMD EPYC, Intel Xeon).", "optB88-vdW single point on a slab, with a search for lower electronic states, 2 runs (90 to 101 atoms): 75 to 123 s each on 16 vCPUs (AMD EPYC, Intel Xeon).", "RPBE single point on a slab, with a search for lower electronic states, 2 runs (90 to 101 atoms): 98 to 205 s each on 16 vCPUs (Intel Xeon).", "rev-vdW-DF2 force constants of an adsorbate by finite differences in the DFT code, 2 runs (101 atoms): 1,093 to 2,423 s each on 16 vCPUs (Intel Xeon)."]}